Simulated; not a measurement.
{"formula": "ThHTeI", "space_group": "R3m", "property": "relaxed structure and formation energy", "method": {"name": "r²SCAN+rVV10", "program": "our DFT code", "known_error": "On layered crystals in our tests, it missed measured formation enthalpies by 0.08 eV per atom and volumes by 1.9% on average. Its competing phases and elements may have used any of our builds. Put on one zero, their energies agreed within 0.13 meV per atom in nine of ten, but about one magnetic run in fifty ended in another state."}, "notes": ["A learned potential took the relaxation's first steps, and DFT finished it. No distortion of lower symmetry was looked for, except any that an order of spins or orbitals brings, so the crystal may be unstable against one.", "The values with spin–orbit coupling rest on a further run, with no atom moved. All the others leave it out. In our tests on ThN and ThTe, the coupling raised the formation energy by 0.01 eV per atom in our DFT code, but by 0.06 and 0.03 in VASP.", "The hull is built from a list of measured and predicted phases of these elements, in the same method. Most of those were relaxed by a learned potential and then loosely by DFT, which in a few left the potential's cell as it was.", "In our tests the cohesive energies of Th to Cm missed by up to 1 eV per atom.", "The formation energy leaves out zero-point energy, which matters with so much hydrogen.", "Our list of phases has no other structure of this formula, so none was compared.", "Thorium has no stable isotope, so this crystal is radioactive.", "The gap in r²SCAN+rVV10 is typically 20 to 30% too narrow, by our tests.", "With spin–orbit coupling a gap in r²SCAN+rVV10 is usually too narrow, so it needn't be nearer the real one than the gap without."], "values": {"formation_energy_eV_per_atom": -1.256, "energy_above_hull_meV_per_atom": 0, "cohesive_energy_eV_per_atom": 4.42, "band_gap_eV": 2.13, "gap_is_direct": false, "least_direct_gap_eV": 2.28, "density_g_per_cm3": 7.14, "volume_Å3_per_atom": 28.36, "magnetic_order": "none", "formation_energy_with_spin_orbit_eV_per_atom": -1.25, "band_gap_with_spin_orbit_eV": 1.92, "least_direct_gap_with_spin_orbit_eV": 2.08, "dimensions_of_bonding": 2, "is_polar": true, "nearest_neighbours_Å": {"Th–H": 2.41, "Th–Te": 3.11, "H–I": 3.19}, "neighbours": {"Th": "3 H at 2.41 Å, 3 Te at 3.11 Å and 3 I at 3.28 Å", "H": "3 Th at 2.41 Å", "Te": "3 Th at 3.11 Å", "I": "3 H at 3.19 Å and 3 Th at 3.28 Å"}, "lowest_mixture_of_other_formulas": [{"formula": "ThH2I2", "space_group": "P-3m1", "share_of_atoms": 0.625, "formation_energy_eV_per_atom": -1.096, "structure_is_from": "our own calculations"}, {"formula": "ThTe2", "space_group": "Pnma", "share_of_atoms": 0.375, "formation_energy_eV_per_atom": -1.425, "structure_is_by_analogy": true}], "energy_above_that_mixture_meV_per_atom": -37}, "structure": {"cell": {"a": 4.163, "c": 22.671}, "sites": [["Th", "3a", 0, 0, 0], ["H", "3a", 0, 0, 0.3278], ["Te", "3a", 0, 0, 0.754], ["I", "3a", 0, 0, 0.5684]], "relaxed_in": "r²SCAN+rVV10", "before_relaxation": {"source": "a calculated one from the Alexandria database", "space_group": "R3m", "cell": {"a": 4.178, "c": 23.678}, "sites": [["Th", "3a", 0, 0, 0], ["H", "3a", 0, 0, 0.3283], ["Te", "3a", 0, 0, 0.7504], ["I", "3a", 0, 0, 0.5725]]}}, "notes_on_the_results": {"notes": ["Through its 3 H, 3 Te and 3 I, Th shares faces with 6 Th.", "The strongest bonds, judged by their lengths, form layers, and the shortest contact between those is Te–I at 4.12 Å.", "The formation energy is relative to fcc Th, H₂ molecules, trigonal Te and solid I₂.", "No moments survive from a start with parallel spins.", "The band gap is indirect, from a point near k = (0.08, 0.08, 0.03) to Γ. At their nearest, the two edges' k-points lie 0.24 Å⁻¹ apart. The least direct gap lies at a point near k = (0.01, 0.1, 0.04). Here k is in the reciprocal axes of the conventional cell."]}, "run_times": {"relaxation_and_ground_state": ["The learned potential PET-MAD, first guess at the structure, which DFT may not use (4 atoms): 12 s on 4 vCPUs (AMD EPYC).", "Our DFT code, r²SCAN+rVV10 single point, 2 runs (4 atoms): 4 s (50 k-points) and 7 s (100 k-points, spin-polarised) on 4 vCPUs (AMD EPYC).", "Our DFT code, r²SCAN+rVV10 relaxation, 2 runs (4 atoms): 7 s (100 k-points, 7 steps) and 10 s (392 k-points, 2 steps) on 4 vCPUs (AMD EPYC).", "Our DFT code, r²SCAN+rVV10 single point with band energies, 3 runs (4 atoms, 100 k-points): from 6 s (bands at 69 k-points) to 6 s (bands at 26 k-points) on 4 vCPUs (AMD EPYC), summing to 18 s.", "Our DFT code, r²SCAN+rVV10+SOC single point with band energies (4 atoms, 50 k-points, bands at 12 k-points): 6 s on 4 vCPUs (AMD EPYC).", "Our DFT code, r²SCAN+rVV10+SOC single point with band energies (4 atoms, 50 k-points, with a search for the band edges over many further k-points): 8 s on 16 vCPUs (AMD EPYC).", "Together these used 6.4 vCPU-minutes."]}}